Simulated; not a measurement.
{"material": "amorphous Sn₇₅Zn₁₈Ga₇ oxide", "family": "amorphous oxide semiconductors", "design": {"base": "Sn", "second": "Ga", "second_percent": 7, "third": "Zn", "third_percent": 18, "fourth": null, "fourth_percent": 0}, "nominal_atomic_percent": {"Ga": 2.51, "O": 64.09, "Sn": 26.93, "Zn": 6.46}, "method": "One cell of this glass, which learned potentials quenched from the melt and DFT then relaxed. One cell's values scatter about the glass's. Springs kept the hot anions from pairing. So fast a quench leaves more disorder than a real glass has, and the composition may really crystallise or unmix. VASP then calculated the cells in r²SCAN+rVV10 at one k-point, without spin. A cell counts as relaxed if no force is over 0.15 eV/Å. A learned potential proposes how the ions follow a strain or a field, and directions in which it slides are pinned. That can leave one cell's modulus a fifth too high. The moduli are Voigt's averages, an upper bound. Neighbours are counted within 1.32 times the cation's usual distance to its three nearest anions, and their means are over the cations. The mean bond length averages each kind of bond's median. The formation energy is from the elements' crystals and molecules, whose runs had their own cutoff and k-meshes, with no correction. The electrons' responses are plain r²SCAN's. The spectrum is of independent electrons on a finer mesh, with the empty bands raised by HSE06's shift. Tauc's line is fitted where α is 30,000 to 200,000 per cm, and no gap is given where it ends well below the cells' lowest transitions. The index is at 633 nm, from ε∞ in a finite field, with that spectrum's dispersion.", "check_against_measurements": {"summary": "Against measurements on dense films and bulk glasses of oxides and oxynitrides, this method's mean error, and its root-mean-square error in a change, were: density 1% low and 5% (45 cases); Young's modulus 18% low and 21% (29 cases); index 1% high and 3% (34 cases); dielectric constant κ 3% low and 37% (76 cases); Tauc gap 13% low and 23% (31 cases, and 1 with no value). Over amorphous materials of all sorts, they were 1% high and 2% for 50 bond lengths, and 1% high and 13% for 53 coordination numbers. No formation energy or thermal conductivity was compared.", "properties": {"density": {"bar": "met", "least_change_taken_as_resolved": "12%"}, "Young's modulus": {"bar": "missed, with an error in a change of 21% (23% among films), against a bar of 11% and 64% for predicting no change", "least_change_taken_as_resolved": "26%"}, "refractive index": {"bar": "missed, with an error in a change of 4.1% among films, against a bar of 3.5% and 19% for predicting no change", "least_change_taken_as_resolved": "7%"}, "dielectric constant κ": {"bar": "missed, with an error in a change of 37% (45% among films), against a bar of 15% and 90% for predicting no change", "least_change_taken_as_resolved": "57%"}, "mean bond length": {"bar": "missed, with an error in a change of 2.7% among films, against a bar of 2% and 22% for predicting no change", "least_change_taken_as_resolved": "4%"}, "mean coordination number": {"bar": "missed, with an error in a change of 13% (15% among films), against a bar of 10% and 69% for predicting no change", "least_change_taken_as_resolved": "17%"}}}, "atoms_in_the_cell": {"Ga": 2, "O": 64, "Sn": 27, "Zn": 7}, "density_g_per_cm3": 6.424, "youngs_modulus_gpa": 124.642, "mean_coordination": 5.417, "mean_bond_length_angstrom": 2.042, "formation_energy_ev_per_atom": -1.728, "bulk_modulus_gpa": 119.305, "shear_modulus_gpa": 47.004, "failures": [], "structure_from_the_learned_potential": {"cubic_cell_side_angstrom": 10.785, "positions_angstrom": {"Ga": [[4.758, 5.774, 3.306], [8.128, 0.847, 2.106]], "O": [[4.035, 7.937, 1.243], [0.942, 0.474, 1.803], [4.408, 0.454, 7.487], [1.778, 1.429, 7.17], [5.765, 8.784, 7.594], [8.348, 4.374, 1.526], [1.491, 10.65, 4.633], [8.109, 0.328, 6.659], [1.07, 3.783, 8.694], [9.883, 2.069, 6.737], [1.196, 7.449, 5.263], [6.79, 8.141, 1.834], [9.59, 9.334, 4.399], [9.299, 1.536, 0.871], [7.185, 10.657, 3.41], [9.075, 9.781, 1.603], [8.394, 5.568, 8.372], [2.971, 8.129, 9.642], [1.033, 2.89, 4.816], [10.765, 5.032, 3.211], [2.533, 9.613, 7.541], [6.669, 0.327, 0.827], [2.404, 4.418, 6.265], [2.102, 2.679, 2.596], [7.464, 3.001, 7.177], [6.185, 6.159, 6.682], [8.318, 8.448, 9.885], [1.778, 8.486, 2.589], [0.217, 8.722, 0.099], [4.831, 5.24, 1.422], [7.171, 2.32, 2.945], [8.391, 7.66, 7.218], [0.799, 3.465, 0.554], [2.181, 6.094, 0.551], [5.552, 8.377, 9.999], [10.353, 4.911, 6.7], [0.742, 6.843, 8.528], [9.038, 6.502, 4.852], [4.309, 10.639, 10.454], [4.471, 10.372, 2.496], [4.87, 2.319, 1.922], [3.732, 5.498, 8.934], [6.404, 3.28, 10.685], [2.811, 5.185, 3.287], [6.28, 1.656, 5.27], [3.536, 2.483, 10.385], [4.15, 9.68, 5.141], [6.629, 5.302, 3.236], [3.619, 7.172, 6.687], [6.576, 1.264, 8.935], [9.165, 3.345, 9.368], [7.157, 8.595, 5.094], [1.248, 0.535, 10.082], [3.759, 1.675, 4.704], [9.493, 1.401, 3.747], [10.052, 5.819, 10.735], [0.021, 9.37, 7.044], [6.295, 5.979, 9.787], [9.649, 0.169, 9.124], [9.164, 7.192, 2.414], [4.543, 3.396, 7.665], [4.672, 4.575, 4.903], [4.703, 7.433, 3.972], [8.404, 4.038, 4.899]], "Sn": [[8.599, 1.648, 8.356], [2.047, 8.105, 0.662], [2.977, 3.541, 4.464], [5.389, 1.576, 10.678], [4.225, 9.517, 8.764], [8.013, 8.795, 3.243], [1.575, 7.882, 7.148], [2.957, 0.247, 6.019], [5.527, 9.407, 1.024], [5.728, 1.904, 7.187], [8.201, 5.519, 6.369], [10.426, 5.249, 8.838], [9.316, 7.615, 0.498], [4.449, 6.459, 10.565], [10.312, 10.689, 0.261], [7.042, 7.514, 8.717], [0.681, 1.349, 3.588], [5.312, 8.1, 5.746], [2.005, 1.81, 0.655], [8.7, 5.332, 3.228], [0.784, 3.169, 6.805], [6.361, 3.849, 1.822], [4.267, 5.257, 6.888], [5.466, 1.064, 3.468], [8.314, 2.053, 5.269], [8.915, 9.3, 6.287], [1.449, 4.808, 1.882]], "Zn": [[7.33, 4.329, 9.416], [0.682, 0.088, 8.16], [9.609, 3.394, 0.479], [3.498, 8.886, 3.387], [0.228, 5.861, 5.02], [2.985, 3.739, 9.057], [0.628, 8.879, 4.066]]}}, "structure_relaxed_by_dft": {"cubic_cell_side_angstrom": 10.765, "positions_angstrom": {"Ga": [[4.638, 5.732, 3.219], [8.143, 0.832, 2.077]], "O": [[4.16, 7.931, 1.149], [0.921, 0.326, 1.682], [4.458, 0.483, 7.498], [1.746, 1.419, 7.08], [5.633, 8.591, 7.583], [8.355, 4.449, 1.53], [1.589, 10.46, 4.607], [8.043, 0.396, 6.577], [1.043, 3.725, 8.654], [9.764, 2.12, 6.69], [1.124, 7.384, 5.288], [6.836, 8.152, 1.869], [9.59, 9.325, 4.445], [9.233, 1.497, 0.756], [7.207, 10.694, 3.485], [9.121, 9.71, 1.594], [8.391, 5.703, 8.484], [3.178, 8.09, 9.57], [0.946, 2.74, 4.723], [10.683, 5.04, 3.267], [2.562, 9.604, 7.559], [6.65, 0.396, 0.879], [2.241, 4.438, 6.073], [2.309, 2.212, 2.645], [7.296, 3.37, 7.442], [6.086, 5.993, 6.531], [8.584, 8.303, 9.929], [1.808, 8.367, 2.557], [0.337, 8.745, 0.063], [4.846, 5.202, 1.382], [7.26, 2.325, 2.955], [8.303, 7.788, 7.299], [0.814, 3.406, 0.741], [2.268, 6.219, 0.449], [5.92, 8.983, 9.918], [10.234, 4.839, 6.776], [0.802, 6.776, 8.532], [8.866, 6.381, 5.033], [4.147, 10.723, 10.519], [4.491, 10.348, 2.543], [4.932, 2.353, 1.972], [3.737, 5.355, 8.833], [6.414, 3.314, 10.666], [2.665, 5.046, 3.01], [6.303, 1.823, 5.278], [3.555, 2.57, 10.41], [4.225, 9.648, 5.174], [6.577, 5.277, 3.28], [3.529, 7.096, 6.595], [6.587, 1.323, 8.897], [9.199, 3.434, 9.406], [7.111, 8.594, 5.109], [1.205, 0.657, 9.973], [3.795, 1.671, 4.776], [9.568, 1.256, 3.583], [10.356, 5.838, 0.213], [0.039, 9.349, 7.055], [6.185, 6.185, 9.803], [9.569, 0.199, 9.019], [9.191, 7.189, 2.599], [4.305, 3.288, 7.44], [4.502, 4.514, 4.737], [4.619, 7.383, 3.933], [8.413, 3.879, 4.903]], "Sn": [[8.585, 1.782, 8.347], [2.193, 8.25, 0.603], [2.832, 3.468, 4.269], [5.37, 1.613, 10.681], [4.313, 9.603, 8.766], [7.989, 8.793, 3.324], [1.591, 7.871, 7.145], [3.001, 0.222, 6.028], [5.57, 9.426, 1.07], [5.727, 1.985, 7.168], [8.056, 5.223, 6.48], [10.407, 5.228, 8.883], [9.447, 7.659, 0.708], [4.295, 6.307, 10.507], [10.286, 10.665, 0.158], [7.082, 7.686, 8.832], [0.78, 1.131, 3.516], [5.304, 7.966, 5.723], [2.048, 1.769, 0.666], [8.627, 5.298, 3.338], [0.74, 3.151, 6.724], [6.393, 3.86, 1.838], [4.139, 5.188, 6.748], [5.435, 1.09, 3.522], [8.34, 1.88, 5.03], [8.899, 9.331, 6.332], [1.148, 5.128, 1.687]], "Zn": [[7.211, 4.439, 9.376], [0.685, 0.112, 8.107], [9.593, 3.353, 0.556], [3.466, 8.911, 3.458], [0.127, 5.812, 5.133], [2.939, 3.603, 8.937], [0.607, 8.739, 4.029]]}}, "run_times": ["melt and quench on the learned potential PET-MAD-S 1.6 (with VASP's single points, to correct its pressure), 6 runs (98 to 100 atoms): 2,633 to 5,066 s each on 16 vCPUs (AMD EPYC, Intel Xeon).", "r²SCAN+rVV10 relaxation in VASP, 6 runs (98 to 100 atoms): 863 to 3,009 s each on 16 vCPUs (AMD EPYC).", "r²SCAN response to a field in VASP, 4 runs (98 to 100 atoms): 1,821 to 2,650 s each on 16 vCPUs (AMD EPYC, Intel Xeon).", "r²SCAN+rVV10 force constants in VASP, 4 runs (98 to 100 atoms): 1,849 to 2,650 s each on 16 vCPUs (AMD EPYC).", "r²SCAN+rVV10 elastic constants in VASP, 6 runs (98 to 100 atoms): 2,752 to 4,644 s each on 16 vCPUs (AMD EPYC, Intel Xeon).", "HSE06 levels in VASP, 4 runs (98 to 100 atoms): 228 to 629 s each on 16 vCPUs (AMD EPYC, Intel Xeon).", "r²SCAN optical spectrum in VASP, 4 runs (98 to 100 atoms): 2,145 to 2,624 s each on 16 vCPUs (AMD EPYC)."]}